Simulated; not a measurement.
{"series": "Mn on In's site in different crystals, at a charge of +1, as a scatterer of heat", "what_changes": "the host, in order of its own conductivity", "about": "These values are gathered from the members' own records, and the series may have further members that aren't given here. A pair of members is compared in the methods that have both. The methods disagree on it if two put it in opposite orders, each by more than any stated margin, and it's otherwise too close to tell if one is within that margin. Signs are counted likewise. A percentage is null where the mean size is within the margin. Agreement between methods doesn't show that they're right.", "quantities": [{"quantity": "the thermal resistivity that 1e20 defects per cm³ add at 300 K, in m K/kW", "methods_and_checks": ["Each value is from VASP's force constants in that method, our T-matrix for one defect, and phono3py's Boltzmann equation, with our own sum over the three lowest branches. HSE06 and PBEsol take part of their force constants from r²SCAN, so the three aren't independent. Scattering by free carriers is left out, and for dopants that give them the measured added resistivity is typically four times r²SCAN's. For other impurities r²SCAN's is typically off by a factor of 1.6, either way. Both missed our pass mark of 1.5. Defects nearly always lower the conductivity, so the tally of signs says little here."], "members": [{"member": "In2O3", "note": "It's at 24d (0.2838, 0, 0.25).", "r²SCAN": 6.34, "HSE06": 6.32, "PBEsol": 6.84}, {"member": "ordered InGaZnO4", "r²SCAN": 4.44, "HSE06": 4.38, "PBEsol": 4.84}], "agreement": {"all methods": {"on_each_member's_sign": {"agree": 2, "disagree": 0}, "on_each_pair's_order": {"agree": 1, "disagree": 0}}, "HSE06 against r²SCAN": {"on_each_member's_sign": {"agree": 2, "disagree": 0}, "on_each_pair's_order": {"agree": 1, "disagree": 0}, "mean_difference": -0.04, "mean_absolute_difference_as_percent_of_the_mean_size": 0.7, "mean_absolute_difference_in_changes_between_members_as_percent_of_their_mean_size": 2.1}, "PBEsol against r²SCAN": {"on_each_member's_sign": {"agree": 2, "disagree": 0}, "on_each_pair's_order": {"agree": 1, "disagree": 0}, "mean_difference": 0.45, "mean_absolute_difference_as_percent_of_the_mean_size": 8.3, "mean_absolute_difference_in_changes_between_members_as_percent_of_their_mean_size": 5.3}}}, {"quantity": "the fall in the conductivity, as a mean over directions, at 300 K with 1e20 defects per cm³, in per cent", "methods_and_checks": ["Each value is from VASP's force constants in that method, our T-matrix for one defect, and phono3py's Boltzmann equation, with our own sum over the three lowest branches. HSE06 and PBEsol take part of their force constants from r²SCAN, so the three aren't independent. Scattering by free carriers is left out, and for dopants that give them the measured added resistivity is typically four times r²SCAN's. For other impurities r²SCAN's is typically off by a factor of 1.6, either way. Both missed our pass mark of 1.5. Defects nearly always lower the conductivity, so the tally of signs says little here."], "members": [{"member": "In2O3", "note": "It's at 24d (0.2838, 0, 0.25).", "r²SCAN": 7.5, "HSE06": 7.2, "PBEsol": 7.7}, {"member": "ordered InGaZnO4", "r²SCAN": 9.9, "HSE06": 10.1, "PBEsol": 10.1}], "agreement": {"margin": 1.0, "all methods": {"on_each_member's_sign": {"agree": 2, "disagree": 0}, "on_each_pair's_order": {"agree": 1, "disagree": 0}}, "HSE06 against r²SCAN": {"on_each_member's_sign": {"agree": 2, "disagree": 0}, "on_each_pair's_order": {"agree": 1, "disagree": 0}, "mean_difference": -0.05, "mean_absolute_difference_as_percent_of_the_mean_size": 2.9, "mean_absolute_difference_in_changes_between_members_as_percent_of_their_mean_size": 20.8}, "PBEsol against r²SCAN": {"on_each_member's_sign": {"agree": 2, "disagree": 0}, "on_each_pair's_order": {"agree": 1, "disagree": 0}, "mean_difference": 0.2, "mean_absolute_difference_as_percent_of_the_mean_size": 2.3, "mean_absolute_difference_in_changes_between_members_as_percent_of_their_mean_size": 0.0}}}, {"quantity": "the guest's mean stiffness against being moved alone, as a change in per cent from that of the atom that it replaces", "methods_and_checks": ["Each value is from VASP's force constants in that method, our T-matrix for one defect, and phono3py's Boltzmann equation, with our own sum over the three lowest branches. HSE06 and PBEsol take part of their force constants from r²SCAN, so the three aren't independent. Scattering by free carriers is left out, and for dopants that give them the measured added resistivity is typically four times r²SCAN's. For other impurities r²SCAN's is typically off by a factor of 1.6, either way. Both missed our pass mark of 1.5."], "members": [{"member": "In2O3", "note": "It's at 24d (0.2838, 0, 0.25).", "r²SCAN": 27.0, "HSE06": 30.0, "PBEsol": 25.0}, {"member": "ordered InGaZnO4", "r²SCAN": 35.0, "HSE06": 40.0, "PBEsol": 33.0}], "agreement": {"margin": 2.0, "all methods": {"on_each_member's_sign": {"agree": 2, "disagree": 0}, "on_each_pair's_order": {"agree": 1, "disagree": 0}}, "HSE06 against r²SCAN": {"on_each_member's_sign": {"agree": 2, "disagree": 0}, "on_each_pair's_order": {"agree": 1, "disagree": 0}, "mean_difference": 4.0, "mean_absolute_difference_as_percent_of_the_mean_size": 12.9, "mean_absolute_difference_in_changes_between_members_as_percent_of_their_mean_size": 25.0}, "PBEsol against r²SCAN": {"on_each_member's_sign": {"agree": 2, "disagree": 0}, "on_each_pair's_order": {"agree": 1, "disagree": 0}, "mean_difference": -2.0, "mean_absolute_difference_as_percent_of_the_mean_size": 6.5, "mean_absolute_difference_in_changes_between_members_as_percent_of_their_mean_size": 0.0}}}]}